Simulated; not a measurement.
{"formula": "GaP", "space_group": "P6_3mc", "property": "point defect", "of": {"defect": "Zn on Ga's site"}, "method": {"name": "HSE06 supercell at one k-point, with the atoms held where r²SCAN left them after a search in PBEsol, and corrected for its size", "program": "VASP 6.6.1, with our DFT code for the band gap and the permittivities, and pydefect 0.10.1 for the correction", "known_error": "Only two deep acceptors' levels were checked, which were 0.06 and 0.13 eV deeper than measured."}, "notes": ["Charges from +1 to −1 were calculated, in a supercell of 48 atoms whose images lie 10.0 Å apart. There, at one mean-value k-point, away from Γ, VASP relaxed seven defect structures with PBEsol, and then, with r²SCAN, the best at each charge that the defect held. A relaxation stops, often at its first step in the second functional, once it is predicted to gain under 4 meV more in the first or 8 meV in the second, and that gain is counted. One that runs out of steps may have up to 50 meV left. The size correction (after Kumagai and Oba) uses a static permittivity of 10.9 to 11.6 by axis.", "Only the nearest neighbours are listed, so longer bonds may be left out.", "A shallow level's depth isn't the hybrid's own, since the model takes its mass and permittivity from the study in r²SCAN.", "The remaining notes are on the crystal's structure and ground state.", "The gap in r²SCAN is typically 20 to 30% too narrow, by our tests."], "caution": "Some of these results are doubtful; see the notes after them.", "structure": {"cell": {"a": 3.844, "c": 6.334}, "sites": [["Ga", "2b", "1/3", "2/3", 0], ["P", "2b", "1/3", "2/3", 0.3739]], "relaxed_in": "r²SCAN", "starting_structure": "a calculated one from the Open Quantum Materials Database"}, "values": {"host_band_gap_eV": 2.17, "stable_charges": [0, -1], "transition_levels": [{"charges": "0/-1", "above_valence_band_eV": 0.06, "below_conduction_band_eV": 2.11, "kind": "shallow acceptor"}]}, "measured": ["Measured on GaP (zincblende, F-43m): defect level above the valence band 0.0697 eV (for Zn, acceptor, Ga site).", "Measured on GaP (F-43m): defect level above the valence band 0.07 eV (for Zn, acceptor).", "Measured on GaP (F-43m): defect level above the valence band 0.07 eV (for Zn, acceptor, approximate)."], "ground_state": {"method": "r²SCAN", "program": "our DFT code", "energy_above_hull_meV_per_atom": 10, "magnetic_order": "none"}, "notes_on_the_results": {"notes": ["VASP then ran HSE06 on two of the defect's structures and on the perfect cell, with the atoms held. Those are the states that were stable in r²SCAN or might become so, and the hybrid hasn't tested any other charge. The valence-band top is the perfect cell's highest level, moved by r²SCAN's step from its k-point to the true top, and the gap of 2.2 eV is HSE06's by our DFT code.", "As the Fermi level rises through the gap, the defect's charge goes from 0 to −1. (0/−1) is shallow: no deeper state of its hole was found, and a hydrogen-like model with a calculated band mass of 0.54 free-electron masses binds it by roughly 0.059 eV. No positive state was found to be stable in the gap.", "Counting from the valence-band top, the study from r²SCAN's energies, in the same gap, has (0/−1) shallow, about 0.059 eV from the valence-band top by a hydrogen-like model.", "At a charge of −1, it has 4 P at 2.35 Å, where Ga had 4 P at 2.36 Å.", "In HSE06 some of the charge is in a band at a charge of 0, so that state is left out.", "These further numbers aren't settled. A state at a charge of 0 isn't counted, since some of the charge is in a band. If it is counted, then by HSE06's own states, at 0 and −1, (0/−1) lies 0.04 eV above the valence-band top. The energy of so spread a hole depends on the cell. At its one k-point, the perfect crystal's highest filled level lies 0.35 eV below the valence-band top, and the hole gains up to 0.13 eV by exchange with itself.", "The remaining notes are on the crystal's structure and ground state.", "The crystal lies 10 meV per atom above another structure of this formula, a measured one (COD 9008846) in space group F-43m."]}, "run_times": {"this_property": ["Our DFT code, r²SCAN single point (4 atoms, 144 k-points): 5 s on 4 vCPUs (Intel Xeon Platinum 8375C).", "Our DFT code, HSE06 single point with band energies (4 atoms, 144 k-points, bands at 2 k-points): 13 s on 16 vCPUs (AMD EPYC).", "Our DFT code, r²SCAN single point with band energies (4 atoms, 320 k-points, bands at 4 k-points): 5 s on 4 vCPUs (AMD EPYC).", "Our DFT code, r²SCAN DFPT Γ-point phonons, permittivity and Born charges with their ground state (4 atoms, 245 k-points, 600-point k-mesh for the density and further k-points of its own for the field's response): 34 s on 4 vCPUs (AMD EPYC).", "pydefect, finite-size charge corrections, 7 runs: 1 to 3 s each on 4 vCPUs (AMD EPYC), summing to 15 s.", "Its runs, timed or not, include those on the perfect crystal, and the semilocal search for the defect's structures."]}}